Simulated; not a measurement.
{"series": "Ions by the loss of OMe2 from Zn(OMe2)X2, in the gas", "what_changes": "the ligand X", "about": "These values are gathered from the members' own records, and the series may have further members that aren't given here. A pair of members is compared in the methods that have both. The methods disagree on it if two put it in opposite orders, each by more than any stated margin, and it's otherwise too close to tell if one is within that margin. Signs are counted likewise. A percentage is null where the mean size is within the margin. Agreement between methods doesn't show that they're right.", "quantities": [{"quantity": "the threshold at 0 K of dissociative ionisation, in eV", "methods_and_checks": ["A threshold is the least energy that an electron has to bring for the parts at rest, with no barrier or resonance calculated, and a negative one means that the step gives out energy. Single points in PySCF, in a triple-zeta basis with diffuse functions (quadruple zeta for CCSD(T)), on ωB97X-D3(BJ) structures, with a shared spin–orbit shift and, unless the value is vertical, zero-point energy. A member may never have been made. Each ion has the lowest form that any start reached. Other isomers weren't searched for, and may lie lower. The check that follows covers only the members that are marked as within it. On 16 measured thresholds of dissociative ionisation (of halomethanes, three hydrides and three carbonyls), ωB97M-V is off by a mean of 0.25 eV (2.1%), which passes the limit of 3% that was set beforehand, as do its trends."], "members": [{"member": "e⁻ + ZnMe2(OMe2) → ZnMe2⁺ + Me2O + 2 e⁻ (X = Me)", "ωB97M-V": 9.28, "PBE0-D3(BJ)": 9.02, "r²SCAN-D4": 9.0, "B2GP-PLYP-D3(BJ)": 9.16, "CCSD(T)": 9.33}, {"member": "e⁻ + ZnEt2(OMe2) → ZnEt2⁺ + Me2O + 2 e⁻ (X = Et)", "ωB97M-V": 8.49, "PBE0-D3(BJ)": 8.16, "r²SCAN-D4": 8.1, "B2GP-PLYP-D3(BJ)": 8.38}, {"member": "e⁻ + ZnCl2(OMe2) → ZnCl2⁺ + Me2O + 2 e⁻ (X = Cl)", "ωB97M-V": 12.46, "PBE0-D3(BJ)": 12.13, "r²SCAN-D4": 11.98, "B2GP-PLYP-D3(BJ)": 12.47, "CCSD(T)": 12.57}], "agreement": {"margin": 0.05, "all methods": {"on_each_member's_sign": {"agree": 3, "disagree": 0}, "on_each_pair's_order": {"agree": 3, "disagree": 0}}, "PBE0-D3(BJ) against ωB97M-V": {"on_each_member's_sign": {"agree": 3, "disagree": 0}, "on_each_pair's_order": {"agree": 3, "disagree": 0}, "mean_difference": -0.307, "mean_absolute_difference_as_percent_of_the_mean_size": 3.0, "mean_absolute_difference_in_changes_between_members_as_percent_of_their_mean_size": 1.8}, "r²SCAN-D4 against ωB97M-V": {"on_each_member's_sign": {"agree": 3, "disagree": 0}, "on_each_pair's_order": {"agree": 3, "disagree": 0}, "mean_difference": -0.383, "mean_absolute_difference_as_percent_of_the_mean_size": 3.8, "mean_absolute_difference_in_changes_between_members_as_percent_of_their_mean_size": 5.0}, "B2GP-PLYP-D3(BJ) against ωB97M-V": {"on_each_member's_sign": {"agree": 3, "disagree": 0}, "on_each_pair's_order": {"agree": 3, "disagree": 0}, "mean_difference": -0.0733, "mean_absolute_difference_as_percent_of_the_mean_size": 0.8, "mean_absolute_difference_in_changes_between_members_as_percent_of_their_mean_size": 3.3}, "CCSD(T) against ωB97M-V": {"on_each_member's_sign": {"agree": 2, "disagree": 0}, "on_each_pair's_order": {"agree": 1, "disagree": 0}, "mean_difference": 0.08, "mean_absolute_difference_as_percent_of_the_mean_size": 0.7, "mean_absolute_difference_in_changes_between_members_as_percent_of_their_mean_size": 1.9}}}]}